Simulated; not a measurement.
{"formula": "CdSe", "space_group": "F-43m", "property": "relaxed structure and ground state", "method": {"name": "r²SCAN", "program": "dft", "in_general": "The crystal is relaxed with density functional theory in a plane-wave PAW code, using r²SCAN, a meta-GGA functional, with spin. DFT starts from a learned potential's guess (PET-MAD or PET-OMat) where that lies near the starting structure, and from the starting structure too where the guess goes far. A few collinear magnetic orders are tried wherever a moment survives, and the relaxation keeps the starting symmetry unless such an order lowers it. All this is at 0 K, for perfectly ordered crystals, without zero-point energy, spin–orbit coupling, a Hubbard U or long-range dispersion forces."}, "structure": {"cell": {"a": 6.135}, "sites": [["Cd", "4a", 0, 0, 0], ["Se", "4c", 0.25, 0.25, 0.25]], "relaxed_in": "r²SCAN", "starting_structure": "a calculated one from the Materials Project", "before_relaxation": {"space_group": "F-43m", "cell": {"a": 6.141}, "sites": [["Cd", "4a", 0, 0, 0], ["Se", "4c", 0.25, 0.25, 0.25]]}}, "values": {"volume_Å3_per_atom": 28.86, "density_g_per_cm3": 5.51, "formation_energy_eV_per_atom": -0.765, "cohesive_energy_eV_per_atom": 2.56, "band_gap_eV": 1.04, "least_direct_gap_eV": 1.04, "magnetic_order": "none"}, "notes_on_the_results": {"notes": ["Relaxed CdSe: space group F-43m, 2 atoms in the primitive cell, 28.86 Å³ per atom, 5.51 g/cm³", "Neighbours: Cd has 4 Se at 2.66 Å [CdSe₄ tetrahedron]. Se has 4 Cd at 2.66 Å.", "Formation energy: −0.765 eV per atom, from hcp Cd (space group P6_3/mmc) and trigonal Se (space group P3_121).", "Magnetism: no moments survive from a start with parallel spins.", "Band gap (r²SCAN): 1.04 eV, direct, at Γ."]}, "run_times": {"this_calculation": ["r²SCAN single point, 2 runs (2 atoms): 6 s (9×9×9 k-mesh) and 15 s (6×6×6 k-mesh, spin-polarised) on 4 vCPUs (Intel Xeon).", "r²SCAN relaxation (2 atoms, 6×6×6 k-mesh, 3 steps): 5 s on 4 vCPUs (Intel Xeon).", "r²SCAN single point with band energies, 2 runs (2 atoms, 6×6×6 k-mesh): 4 s (bands at 45 k-points) and 4 s (bands at 2 k-points) on 4 vCPUs (AMD EPYC).", "Together these used 2.3 vCPU-minutes."]}}